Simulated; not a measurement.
{"formula": "Ca8GaAl2", "space_group": "C2/m", "property": "magnetic ground state among collinear orders", "method": {"name": "r²SCAN", "program": "dft", "known_error": "On metals with no moment on V to Ni or in an f shell in our tests, it told rightly whether a magnet has a net moment or is an antiferromagnet in 4 of 7, gave moments to 7 of 18 that have no magnetic order, and made weak magnets' moments several times too large. Its competing phases and elements may have used one too. Put on one zero, their energies agreed within 0.13 meV per atom in nine of ten, but about one magnetic run in fifty ended in another state."}, "notes": ["The moments are spins alone, and a site's is that within a sphere whose radius is about 0.4 of its atom's shortest bond.", "A label such as Ca1 counts that element's sites, in the structure's order.", "The polarisation is averaged over about 0.1 eV."], "caution": "Some of these results are doubtful; see the notes after them.", "values": {"magnetic_order": "ferromagnetic", "kind_of_order_is_decided_in_this_method": false, "net_moment_μB_per_formula_unit": 0.82, "magnetisation_T": 0.027, "site_moments_μB": {"Ca1": 0.05, "Ca3": 0.04, "Ca4": 0.03, "Ga": -0.1, "Al": -0.03}, "spin_polarisation_at_fermi_level_percent": 56, "list_of_orders": [{"order": "parallel spins", "energy_meV_per_magnetic_atom": 0}, {"order": "no moments", "energy_meV_per_magnetic_atom": 23}]}, "structure": {"cell": {"a": 18.707, "b": 5.385, "c": 7.418, "beta": 110.46}, "sites": [["Ca", "4i", 0.0979, 0, 0.4384], ["Ca", "4i", 0.1625, 0, 0.9528], ["Ca", "4i", 0.297, 0, 0.7033], ["Ca", "4i", 0.4762, 0, 0.2128], ["Ga", "2a", 0, 0, 0], ["Al", "4i", 0.3217, 0, 0.3055]], "relaxed_in": "r²SCAN", "starting_structure": "a calculated one from the Alexandria database"}, "ground_state": {"method": "r²SCAN", "program": "dft", "energy_above_hull_meV_per_atom": 4}, "notes_on_the_results": {"notes": ["By their coarse meshes of k-points, the list's energies can be several meV off.", "The magnetic order is undecided, since no order with opposed spins was tried. The values are for parallel spins. DFT often gives a metal weak moments that the real one lacks, so this one's may not be real.", "This is the lowest state found from two collinear starts. The list's distances and energies, per Ga, are from rougher runs with fewer k-points, on the structure relaxed from parallel spins. With the full k-points, and relaxed only where that promised a gain, the best other state lies 28 meV per Ga higher. Most of the moment lies outside the spheres of the atoms that count as magnetic, so these energies aren't couplings between those atoms' spins."]}}